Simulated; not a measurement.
{"formula": "KInF4", "space_group": "Pnma", "property": "elastic stiffness", "method": {"name": "r²SCAN, from the stresses under strains of about 1% with the atoms relaxed, at 0 K", "program": "dft", "known_error": "In our tests of r²SCAN on semiconductors and insulators without moments, the bulk modulus was typically 6% from the measured one (167 crystals), and the shear modulus 4%, mostly too high (57)."}, "notes": ["The constants are the independent ones, in Voigt's notation, with x along a and y in the plane of a and b.", "The first three moduli are a polycrystal's, as Hill's means of Reuss's and Voigt's bounds, and they give the sound speeds and the Debye temperature. The hydrostatic bulk modulus is a single crystal's, in the limit of zero pressure. The minimum conductivity is Cahill's estimate of what vibrations alone would carry in the same solid fully disordered, at high temperature, and isn't the crystal's.", "An elastically stable crystal can still have unstable vibrations.", "The remaining notes are on the crystal's structure and ground state.", "The gap of a halide in r²SCAN is typically 25 to 35% too narrow, by our tests."], "values": {"bulk_modulus_GPa": 31.1, "shear_modulus_GPa": 18.4, "young_modulus_GPa": 46.2, "poisson_ratio": 0.25, "elastically_stable": true, "elastic_constants_GPa": {"C11": 43.9, "C12": 18.5, "C13": 16.6, "C22": 93.5, "C23": -1.5, "C33": 82.0, "C44": 14.1, "C55": 10.2, "C66": 17.2}, "density_g_per_cm3": 3.78, "hydrostatic_bulk_modulus_GPa": 30.4, "bulk_modulus_bounds_GPa": [30.4, 31.8], "shear_modulus_bounds_GPa": [16.2, 20.7], "universal_anisotropy_index": 1.4, "bulk_over_shear_modulus": 1.69, "young_moduli_along_x_y_z_GPa": [36.8, 84.8, 74.9], "linear_compressibilities_along_x_y_z_per_TPa": [16.1, 7.65, 9.07], "longitudinal_sound_speed_km_per_s": 3.84, "transverse_sound_speed_km_per_s": 2.21, "mean_sound_speed_km_per_s": 2.45, "debye_temperature_K": 285, "minimum_lattice_thermal_conductivity_W_per_m_K": 0.7}, "structure": {"cell": {"a": 12.473, "b": 7.926, "c": 8.183}, "sites": [["K", "4c", 0.0097, 0.25, 0.1225], ["K", "4c", 0.0304, 0.25, 0.6256], ["In", "8d", 0.2459, 0.5013, 0.373], ["F", "4c", 0.2902, 0.25, 0.3186], ["F", "4c", 0.303, 0.25, 0.9256], ["F", "8d", 0.0879, 0.055, 0.3593], ["F", "8d", 0.0964, 0.0578, 0.89], ["F", "8d", 0.242, 0.0627, 0.6231]], "relaxed_in": "r²SCAN", "starting_structure": "a calculated one from the Materials Cloud three-dimensional crystals database, as copied in the data set Massive Atomic Diversity"}, "ground_state": {"method": "r²SCAN", "program": "dft", "energy_above_hull_meV_per_atom": 1, "magnetic_order": "none"}, "run_times": {"this_property": ["r²SCAN relaxation in a fixed cell for the elastic constants, 7 runs (48 atoms, 24 k-points): from 21 s (1 step) to 64 s (4 steps) on 16 vCPUs (Intel Xeon), summing to 5.0 min."]}}